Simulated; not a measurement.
{"formula": "KAgF3", "space_group": "Pnma", "property": "refractive index and optical absorption", "method": {"name": "r²SCAN by independent particles, moved to HSE06's gap, without excitons, local fields, phonons or spin–orbit coupling", "program": "dft", "known_error": "We have no test on magnets, and in our tests on 54 other crystals with direct gaps over 1.2 eV, it missed the refractive index measured below the gap by 3% on average."}, "notes": ["The onsets share the error of HSE06's gap. We have no test on such magnets, and in our tests on 44 magnetic insulators of 3d metals HSE06 missed the measured gap by 0.7 eV on average.", "Coordinates of k are in the reciprocal axes of the conventional cell.", "The remaining notes are on the crystal's structure and ground state.", "r²SCAN can choose the wrong magnetic order, or give one to a crystal that really has none."], "caution": "Some of these results are doubtful; see the notes after them.", "values": {"refractive_index_at_long_wavelengths": 2.13, "electronic_permittivity": 4.54, "refractive_index_at_589_nm": 2.68, "refractive_index_at_589_nm_by_polarisation": {"along a": 2.35, "along b": 3.23, "along c": 2.37}, "birefringence_at_long_wavelengths": 0.455, "birefringence_at_589_nm": 0.878, "abbe_number": null, "onset_of_direct_absorption_at_1_per_μm_eV": 2.29, "onset_above_band_gap_eV": 0.22, "onset_of_direct_absorption_at_10_per_μm_eV": 2.66, "direct_absorption_at_589_nm_per_μm": 0.012, "efficiency_of_an_ideal_solar_cell_0.5_μm_thick_by_direct_absorption_percent": 15.4}, "structure": {"cell": {"a": 6.371, "b": 8.358, "c": 6.039}, "sites": [["K", "4c", 0.0553, 0.25, 0.5113], ["Ag", "4a", 0, 0, 0], ["F", "4c", -0.0166, 0.25, 0.067], ["F", "8d", 0.1869, 0.5347, 0.2785]], "relaxed_in": "r²SCAN", "starting_structure": "a measured one from the Crystallography Open Database"}, "ground_state": {"method": "r²SCAN", "program": "dft", "energy_above_hull_meV_per_atom": 0, "magnetic_order": "antiferromagnetic"}, "notes_on_the_results": {"notes": ["Every transition is moved up by 1.75 eV, which makes the least direct gap 2.09 eV, as in HSE06. The band gap in HSE06 is 2.07 eV, and without phonons nothing is absorbed between the two.", "The transition across r²SCAN's least direct gap, at the zone-boundary point k = (0, 0.5, 0), is forbidden or nearly so: its Kane energy 2|p|²/m is under 0.01 eV. The first transition at that point whose mean Kane energy is 1 eV or more lies 0.61 eV higher.", "Some polarisation reaches 1 per μm at 2.23 eV, and at 2.45 eV all of them do, a spread of 0.22 eV. By axis, it is first reached at 2.45 eV along a, 2.23 eV along b and 2.45 eV along c.", "Up to 9 eV, the mean ε₂, smoothed, has peaks of 20 at 2.8 eV, 0.69 at 5.4 eV and 0.79 at 6.7 eV.", "Light of 589 nm lies above the direct gap, so the index there is the real part of a complex one, which we haven't tested and which can change fast with the wavelength. The mean index rises by 1.1204 from 656 to 486 nm, for an Abbe number of 1.5, which doesn't count, since the crystal absorbs at or near those wavelengths.", "Sunlight (AM1.5G) offers 13.2 mA/cm² above the band gap of 2.07 eV, of which a film 500 nm thick on a mirror, with no reflection at its front, absorbs 9.5. With only the radiative loss of a perfect absorber with that gap, a film's efficiency would be 15.4%. That is as uncertain as the absorption near the edge.", "The shift exceeds the gap that it corrects, so the strength of the absorption near the edge is uncertain. Where that absorption is strong, the index is uncertain too, even at long wavelengths. In a magnet one shift for all transitions is crude, and those within an ion's own shell, which colour many such crystals, are missing.", "The remaining notes are on the crystal's structure and ground state.", "The crystal's relaxation moved far from the starting structure.", "Without a U, the gap in r²SCAN of a compound with moments on an open d shell can be several times too narrow."]}, "run_times": {"this_property": ["HSE06 single point with band energies (20 atoms, 24 k-points, bands at 5 k-points, spin-polarised): 70 s on 16 vCPUs (AMD EPYC).", "r²SCAN single point with independent-particle optics, 2 runs (20 atoms, 120 k-points, spin-polarised): 48 s (1 k-point for the optics, 24 empty bands) and 11 min (66 empty bands) on 16 vCPUs (AMD EPYC).", "Together these used 3.4 vCPU-hours."]}}